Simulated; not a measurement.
{"material": "ScAl₃ on BAs(001)", "family": "metallic compounds on III–V and II–VI semiconductors", "design": {"semiconductor": "BAs", "face": "(001)", "contact": "ScAl3"}, "name": "ScAl₃ on BAs(001)", "semiconductor": "BAs", "semiconductor_face": "(001)", "contact": "ScAl3", "contact_structure": "Cu₃Au type", "contact_space_group": "Pm-3m", "spin": "none, so any magnetic order is left out", "terminating_element": null, "segregated_element": null, "method": "Periodic cells of alternating semiconductor and contact, each with two interfaces and its own orientation of the contact, which takes the strain. The learned potential PET-MAD chose each cell's endings and arrangement. Our DFT code then relaxed all but the semiconductor's middle in r²SCAN (PAW, 480 eV). A barrier joins r²SCAN's Fermi level to the bulk's HSE06 band edges through the electrostatic potential in that middle, with spin–orbit coupling in the valence edge. It and the interface energy are means of the cell's two interfaces. The interface energy is against the bulk semiconductor and the strained contact, whose strain energy is the learned potential's, at the chemical potentials given, which are in the middle of any range that is left free, and against the pure element for any added atoms. That with no reservoir has each cell at the potentials that favour it least, of those that the two crystals allow. A relaxation has settled once its forces are under 0.12 eV/Å and the next step promises under 0.03 eV, or once they are under 0.35 eV/Å and two steps have gained under 0.03 eV.", "check_against_measurements": {"summary": "This method failed its comparison with measurements on such contacts. Against 47 published barriers of cleanly laid contacts on III–V crystals, nearly all pure metals and two on an antimony-covered face, it was 0.30 eV off (root mean square), and 0.19 eV too low on average. The difference between two contacts on one crystal was 0.22 eV off, which is worse than the 0.17 eV of predicting none, though the difference between two semiconductors under one metal did beat that. These compounds, the ordered alloys and interface energies are unchecked. So these values are this method's, and aren't known to be a real contact's.", "properties": {}}, "notes": ["arsenic's chemical potential is against its layers as r²SCAN relaxed them, which lie much further apart than in grey arsenic", "every interface is clean and at 0 K; the search lets the outer 3 to 4 Å of each crystal mix, which for a reactive metal can take up most or all of the contact, as that may be only 11 Å thick", "the search is short and can miss the lowest arrangement, and the barriers have no image lowering or band bending", "the k-mesh is shifted to leave out the zone's centre, so states at a band's very edge aren't sampled; a negative barrier means that the Fermi level lies in the band, and its size is rough", "VASP supplied the band edges' small steps from the k-mesh to the true extrema, and the spin–orbit shift"], "caution": "Some of these results are doubtful; see the notes after them.", "electron_barrier_eV": 0.97, "hole_barrier_eV": 0.79, "hse06_band_gap_eV": 1.76, "interface_energy_J_per_m2": 0.73, "interface_energy_with_no_reservoir_J_per_m2": 1.42, "values_are": "means over the cells", "cells_without_a_result": 0, "barrier_standard_error_eV": 0.14, "barrier_standard_error_is": "from the 0.14 eV by which such a contact's cells usually scatter", "chemical_potentials_against_the_elements_eV": {"B": -0.1, "As": -0.1, "Sc": -0.98, "Al": -0.33}, "cells": [{"contact_face": "(110)", "contact_strains_percent": [1.5, -4.3], "area_angstrom2": 68.7, "formula": "Al38As55B48Sc18", "electron_barrier_eV": 0.97, "hole_barrier_eV": 0.79, "interface_energy_J_per_m2": 0.73, "k_mesh": [4, 4, 1], "largest_force_eV_per_angstrom": 0.116, "relaxation_settled": true, "thickest_mixed_layer_angstrom": 1.9, "contact_atoms": 56, "contact_atoms_over_3.6_angstrom_from_the_semiconductors": 37, "structure_from_the_learned_potential": {"lattice_angstrom": [[6.769, 0.0, 0.0], [0.0, 10.154, 0.0], [1.864, -3.338, 35.689]], "species": ["Sc", "Sc", "Sc", "Al", "Al", "Al", "Al", "Al", "Al", "Al", "Al", "Al", "Al", "Al", "Al", "Sc", "Sc", "Sc", "Sc", "Sc", "As", "As", "As", "As", "As", "As", "B", "B", "B", "B", "B", "B", "As", "As", "As", "As", "As", "As", "B", "B", "B", "B", "B", "B", "As", "As", "As", "As", "As", "As", "B", "B", "B", "B", "B", "B", "As", "As", "As", "As", "As", "As", "B", "B", "B", "B", "B", "B", "As", "As", "As", "As", "As", "As", "B", "B", "B", "B", "B", "B", "As", "As", "As", "As", "As", "As", "B", "B", "B", "B", "B", "B", "As", "As", "As", "As", "As", "As", "B", "B", "B", "B", "B", "B", "As", "As", "As", "As", "As", "As", "B", "B", "B", "B", "B", "B", "As", "As", "As", "As", "As", "As", "Sc", "Sc", "Sc", "Al", "Sc", "Al", "As", "Al", "Al", "Al", "Al", "Al", "Al", "Sc", "Al", "Al", "Al", "Sc", "Sc", "Al", "Al", "Al", "Al", "Al", "Al", "Al", "Al", "Al", "Sc", "Sc", "Sc", "Al", "Al", "Al", "Al", "Al", "Al"], "cartesian_positions_angstrom": [[5.638, 8.488, -14.5], [1.119, 5.049, -14.508], [3.374, 1.694, -14.495], [3.38, 6.769, -14.412], [1.126, 0.053, -14.32], [5.628, 3.336, -14.32], [5.524, 5.827, -13.064], [1.237, 7.711, -13.062], [3.436, 9.336, -12.841], [3.319, 4.202, -12.842], [1.097, 2.537, -12.811], [5.658, 0.853, -12.81], [5.849, 8.068, -11.674], [0.908, 5.479, -11.671], [3.377, 1.691, -11.596], [3.381, 6.768, -11.368], [5.622, 3.462, -11.194], [1.132, 10.077, -11.194], [1.853, 3.613, -9.996], [4.917, 9.935, -9.98], [0.002, 1.696, -9.146], [6.761, 5.418, -8.982], [0.011, 8.109, -8.986], [3.384, 1.7, -8.995], [3.494, 5.357, -8.95], [3.274, 8.18, -8.953], [5.117, 1.705, -7.828], [1.655, 1.685, -7.824], [5.052, 8.401, -7.785], [1.72, 5.134, -7.78], [5.109, 5.155, -7.725], [1.659, 8.384, -7.726], [5.082, 10.146, -6.62], [1.69, 3.394, -6.615], [5.101, 3.404, -6.615], [1.67, 10.137, -6.618], [5.082, 6.784, -6.482], [1.688, 6.757, -6.482], [3.375, -0.003, -5.421], [3.395, 3.389, -5.418], [3.385, 6.77, -5.331], [-0.003, -0.002, -5.403], [0.005, 3.389, -5.401], [0.001, 6.77, -5.323], [3.385, 1.693, -4.212], [3.387, 5.064, -4.181], [3.383, 8.476, -4.182], [0.001, 1.693, -4.201], [-0.003, 5.066, -4.175], [0.004, 8.475, -4.175], [5.077, 8.461, -2.992], [5.077, 1.692, -2.992], [5.077, 5.077, -2.992], [1.692, 8.461, -2.992], [1.692, 1.692, -2.992], [1.692, 5.077, -2.992], [5.077, 0.0, -1.795], [5.077, 3.384, -1.795], [5.077, 6.769, -1.795], [1.692, 0.0, -1.795], [1.692, 3.384, -1.795], [1.692, 6.769, -1.795], [0.0, 6.769, -0.598], [0.0, 0.0, -0.598], [0.0, 3.384, -0.598], [3.384, 6.769, -0.598], [3.384, 0.0, -0.598], [3.384, 3.384, -0.598], [0.0, 8.461, 0.598], [0.0, 1.692, 0.598], [0.0, 5.077, 0.598], [3.384, 8.461, 0.598], [3.384, 1.692, 0.598], [3.384, 5.077, 0.598], [1.692, 5.077, 1.795], [1.692, 8.461, 1.795], [1.692, 1.692, 1.795], [5.077, 5.077, 1.795], [5.077, 8.461, 1.795], [5.077, 1.692, 1.795], [1.692, 6.769, 2.992], [1.692, 0.0, 2.992], [1.692, 3.384, 2.992], [5.077, 6.769, 2.992], [5.077, 0.0, 2.992], [5.077, 3.384, 2.992], [3.382, 3.384, 4.189], [3.379, 6.773, 4.184], [3.378, -0.01, 4.178], [0.002, 3.382, 4.194], [0.004, 6.774, 4.19], [0.005, -0.006, 4.186], [3.382, 5.086, 5.377], [3.374, 8.463, 5.385], [3.376, 1.675, 5.368], [0.005, 5.081, 5.386], [0.012, 8.467, 5.394], [0.002, 1.68, 5.387], [5.072, 8.469, 6.555], [5.058, 1.655, 6.56], [5.072, 5.096, 6.568], [1.702, 1.67, 6.586], [1.7, 5.084, 6.588], [1.7, 8.465, 6.622], [5.05, 3.365, 7.686], [5.087, 6.813, 7.747], [1.7, 3.372, 7.749], [5.057, 10.121, 7.774], [1.704, 6.756, 7.813], [1.696, 0.018, 7.839], [6.728, 3.363, 8.865], [3.403, 3.395, 8.976], [3.431, 6.802, 8.982], [6.746, 6.79, 8.985], [6.73, 10.134, 8.998], [3.409, 10.128, 9.052], [6.564, 5.041, 10.039], [6.574, 1.718, 10.156], [3.622, 5.098, 10.173], [3.631, 1.708, 10.206], [0.09, 8.45, 10.248], [3.323, 8.448, 10.277], [1.632, 3.494, 11.043], [5.249, 3.505, 12.201], [0.721, 0.046, 12.253], [5.185, 8.463, 12.309], [2.855, 6.732, 12.327], [3.02, 1.644, 12.66], [0.725, 5.149, 12.945], [5.267, 0.899, 13.87], [2.95, 9.336, 13.885], [5.174, 5.992, 13.896], [0.708, 2.551, 13.944], [3.024, 4.209, 13.951], [0.722, 7.731, 13.971], [5.224, 8.507, 15.355], [0.724, 0.06, 15.365], [5.254, 3.422, 15.374], [2.965, 6.82, 15.393], [2.995, 1.721, 15.494], [0.722, 5.132, 15.577], [5.208, 5.988, 16.876], [0.724, 2.569, 16.88], [2.975, 9.334, 16.846], [0.718, 7.693, 16.869], [3.006, 4.28, 16.879], [5.263, 0.88, 16.856], [5.233, 8.515, 18.314], [0.719, 5.132, 18.367], [2.997, 1.732, 18.34], [2.966, 6.823, 18.366], [5.245, 3.428, 18.344], [0.736, 0.045, 18.359], [2.994, 4.277, 19.802], [5.263, 0.89, 19.82], [0.732, 7.674, 19.82], [5.216, 5.974, 19.829], [0.726, 2.583, 19.801], [2.975, 9.347, 19.814]]}, "structure_relaxed_in_r2scan": {"lattice_angstrom": [[6.769, 0.0, 0.0], [0.0, 10.154, 0.0], [1.865, -3.344, 35.72]], "species": ["Sc", "Sc", "Sc", "Al", "Al", "Al", "Al", "Al", "Al", "Al", "Al", "Al", "Al", "Al", "Al", "Sc", "Sc", "Sc", "Sc", "Sc", "As", "As", "As", "As", "As", "As", "B", "B", "B", "B", "B", "B", "As", "As", "As", "As", "As", "As", "B", "B", "B", "B", "B", "B", "As", "As", "As", "As", "As", "As", "B", "B", "B", "B", "B", "B", "As", "As", "As", "As", "As", "As", "B", "B", "B", "B", "B", "B", "As", "As", "As", "As", "As", "As", "B", "B", "B", "B", "B", "B", "As", "As", "As", "As", "As", "As", "B", "B", "B", "B", "B", "B", "As", "As", "As", "As", "As", "As", "B", "B", "B", "B", "B", "B", "As", "As", "As", "As", "As", "As", "B", "B", "B", "B", "B", "B", "As", "As", "As", "As", "As", "As", "Sc", "Sc", "Sc", "Al", "Sc", "Al", "As", "Al", "Al", "Al", "Al", "Al", "Al", "Sc", "Al", "Al", "Al", "Sc", "Sc", "Al", "Al", "Al", "Al", "Al", "Al", "Al", "Al", "Al", "Sc", "Sc", "Sc", "Al", "Al", "Al", "Al", "Al", "Al"], "cartesian_positions_angstrom": [[5.641, 8.481, -14.503], [1.122, 5.058, -14.515], [3.376, 1.696, -14.531], [3.381, 6.772, -14.479], [1.128, 0.05, -14.392], [5.631, 3.339, -14.393], [5.52, 5.811, -13.137], [1.243, 7.728, -13.135], [3.434, 9.349, -12.891], [3.327, 4.194, -12.892], [1.096, 2.536, -12.881], [5.664, 0.865, -12.884], [5.887, 7.951, -11.682], [0.89, 5.566, -11.702], [3.386, 1.696, -11.66], [3.381, 6.775, -11.446], [5.646, 3.467, -11.294], [1.118, 10.08, -11.302], [1.887, 3.66, -10.127], [4.882, 9.876, -10.135], [-0.001, 1.691, -9.153], [6.752, 5.434, -8.983], [0.019, 8.107, -8.982], [3.379, 1.69, -9.04], [3.459, 5.4, -8.932], [3.311, 8.139, -8.931], [5.114, 1.708, -7.849], [1.65, 1.676, -7.845], [5.07, 8.404, -7.774], [1.698, 5.136, -7.774], [5.104, 5.175, -7.719], [1.665, 8.365, -7.718], [5.081, 10.155, -6.622], [1.686, 3.384, -6.621], [5.093, 3.404, -6.631], [1.674, 10.134, -6.628], [5.087, 6.785, -6.48], [1.682, 6.754, -6.48], [3.377, -0.002, -5.42], [3.391, 3.388, -5.42], [3.385, 6.769, -5.325], [-0.003, -0.005, -5.403], [0.002, 3.39, -5.403], [-0.0, 6.769, -5.309], [3.384, 1.693, -4.21], [3.387, 5.062, -4.18], [3.382, 8.476, -4.18], [-0.0, 1.692, -4.202], [-0.002, 5.063, -4.17], [0.002, 8.475, -4.17], [5.077, 8.461, -2.992], [5.077, 1.692, -2.992], [5.077, 5.077, -2.992], [1.692, 8.461, -2.992], [1.692, 1.692, -2.992], [1.692, 5.077, -2.992], [5.077, 0.0, -1.795], [5.077, 3.384, -1.795], [5.077, 6.769, -1.795], [1.692, 0.0, -1.795], [1.692, 3.384, -1.795], [1.692, 6.769, -1.795], [0.0, 6.769, -0.598], [0.0, 0.0, -0.598], [0.0, 3.384, -0.598], [3.384, 6.769, -0.598], [3.384, 0.0, -0.598], [3.384, 3.384, -0.598], [0.0, 8.461, 0.598], [0.0, 1.692, 0.598], [0.0, 5.077, 0.598], [3.384, 8.461, 0.598], [3.384, 1.692, 0.598], [3.384, 5.077, 0.598], [1.692, 5.077, 1.795], [1.692, 8.461, 1.795], [1.692, 1.692, 1.795], [5.077, 5.077, 1.795], [5.077, 8.461, 1.795], [5.077, 1.692, 1.795], [1.692, 6.769, 2.992], [1.692, 0.0, 2.992], [1.692, 3.384, 2.992], [5.077, 6.769, 2.992], [5.077, 0.0, 2.992], [5.077, 3.384, 2.992], [3.382, 3.382, 4.19], [3.38, 6.774, 4.185], [3.378, -0.008, 4.178], [0.001, 3.38, 4.195], [0.003, 6.774, 4.194], [0.005, -0.001, 4.188], [3.379, 5.086, 5.379], [3.374, 8.465, 5.384], [3.374, 1.674, 5.371], [0.002, 5.077, 5.386], [0.01, 8.473, 5.394], [-0.0, 1.679, 5.396], [5.07, 8.473, 6.554], [5.049, 1.66, 6.566], [5.07, 5.089, 6.57], [1.705, 1.67, 6.593], [1.692, 5.087, 6.586], [1.699, 8.467, 6.622], [5.046, 3.36, 7.718], [5.085, 6.811, 7.745], [1.694, 3.377, 7.752], [5.065, 10.127, 7.789], [1.696, 6.763, 7.814], [1.706, 0.008, 7.849], [6.728, 3.367, 8.87], [3.394, 3.399, 8.997], [3.43, 6.798, 8.967], [6.739, 6.791, 8.998], [6.739, 10.14, 9.004], [3.42, 10.127, 9.082], [6.515, 5.037, 10.042], [6.611, 1.711, 10.168], [3.588, 5.127, 10.175], [3.675, 1.714, 10.248], [0.112, 8.479, 10.257], [3.311, 8.41, 10.272], [1.634, 3.523, 11.03], [5.263, 3.536, 12.195], [0.732, 0.068, 12.265], [5.189, 8.462, 12.355], [2.859, 6.734, 12.37], [3.033, 1.667, 12.643], [0.737, 5.109, 12.95], [5.276, 0.896, 13.873], [2.949, 9.33, 13.895], [5.178, 5.991, 13.913], [0.71, 2.567, 13.946], [3.036, 4.209, 13.967], [0.743, 7.723, 14.003], [5.234, 8.506, 15.336], [0.733, 0.046, 15.378], [5.25, 3.41, 15.388], [2.979, 6.828, 15.418], [3.009, 1.698, 15.464], [0.724, 5.131, 15.557], [5.204, 5.983, 16.875], [0.74, 2.565, 16.869], [2.98, 9.332, 16.852], [0.718, 7.687, 16.878], [3.008, 4.27, 16.874], [5.269, 0.882, 16.852], [5.239, 8.512, 18.312], [0.731, 5.129, 18.362], [2.998, 1.726, 18.337], [2.979, 6.824, 18.364], [5.25, 3.428, 18.333], [0.734, 0.042, 18.348], [2.99, 4.276, 19.785], [5.26, 0.885, 19.82], [0.733, 7.668, 19.815], [5.224, 5.971, 19.833], [0.736, 2.573, 19.779], [2.983, 9.345, 19.806]]}}], "notes_on_the_results": {"notes": ["in cell 1 the two interfaces together are rich in the semiconductor's anions, as the search could choose among a face's endings and add atoms; a real contact with fewer to draw on could have another barrier", "in its cell the two crystals have mixed, so the interface isn't abrupt: the barrier there is that of the mixed layer found, and not of the contact's own crystal and face, and the interface energy includes the heat of that reaction, as far as this thin cell and short search let it go", "the search could add or remove atoms at the chemical potentials given, as if from a reservoir, and the interface energy includes what that gained; had the two crystals been their only source, with pure elements left over, the same cells would give 1.42 J/m², or less if those elements reacted in turn"]}, "run_times": ["structure search with the learned potential PET-MAD (159 atoms): 1,320 s on 16 vCPUs (AMD EPYC).", "r²SCAN relaxation in our DFT code (159 atoms): 129 s on 16 vCPUs (Intel Xeon).", "r²SCAN single point in our DFT code (159 atoms): 622 s on 16 vCPUs (AMD EPYC)."]}